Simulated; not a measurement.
{"formula": "BaAuIn2Sn", "space_group": "I4mm", "property": "Mössbauer parameters", "of": {"nucleus": "119Sn"}, "method": {"name": "r²SCAN", "program": "dft", "known_error": "In our tests its isomer shifts missed 27 measured ones by 0.12 mm/s on average, and its splittings were typically a quarter off, and too large for tin(II)."}, "notes": ["The parameters are for atoms at rest. Velocities are for the γ ray of 23.87 keV. The splitting has the sign of eQVzz, for the excited level's tabulated quadrupole moment Q of −132 mb (Stone, IAEA, INDC(NDS)-0833, 2021).", "The isomer shift is against CaSnO₃ or SnO₂, from the density at the nucleus by a straight line that is fitted to the measured shifts of 27 sites. How well it ranks similar crystals hasn't been tested.", "Spin–orbit coupling is left out, which can move the gradients at and beside Au, In and Sn. In our tests it moved some heavy elements' by next to nothing, and Bi's in Bi₂Se₃ by over half."], "values": {"sites": {"Sn": {"isomer_shift_mm_per_s": 2.07, "quadrupole_splitting_mm_per_s": 0.2, "Vzz_1e21_V_per_m2": -2.47, "asymmetry": 0, "Vzz_axis": "along c (towards a neighbouring Au)"}}}, "structure": {"cell": {"a": 4.826, "c": 12.072}, "sites": [["Ba", "2a", 0, 0, 0], ["Au", "2a", 0, 0, 0.3765], ["In", "4b", 0, 0.5, 0.2582], ["Sn", "2a", 0, 0, 0.6039]], "relaxed_in": "r²SCAN", "starting_structure": "a calculated one from the Open Quantum Materials Database"}, "ground_state": {"method": "r²SCAN", "program": "dft", "energy_above_hull_meV_per_atom": 0, "magnetic_order": "none"}, "notes_on_the_results": {"notes": ["By Löwdin's projections, Sn's valence shell holds 1.37 s and 2.83 p electrons, of which the p orbital along the axis of Vzz holds 0.99 electrons, and the two across it 0.92 each on average. These counts move charge from anions to cations, so they compare only between sites with like neighbours, and to about 0.03 electron. In our tests an imbalance of under 0.2 electron followed the gradient poorly. In a few test crystals an s electron was worth about +3.6 mm/s of shift, and a p electron −0.4."]}, "run_times": {"this_property": ["r²SCAN single point with electric field gradients (5 atoms, 3,087 k-points): 15 s on 16 vCPUs (AMD EPYC).", "r²SCAN single point with electric field gradients (5 atoms, 1,600 k-points): 28 s on 4 vCPUs (AMD EPYC).", "r²SCAN single point (5 atoms, 600 k-points): 21 s on 4 vCPUs (AMD EPYC).", "Together these used 7.3 vCPU-minutes."]}}